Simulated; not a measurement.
{"formula": "CaLaNi8B2", "space_group": "P6/mmm", "property": "orbital make-up of the electronic states", "method": {"name": "r²SCAN, with Löwdin's projections of the states", "program": "our DFT code", "known_error": "In our tests on 61 crystals, our DFT code and VASP agreed within 0.05 eV on a centre and 1 point on a share nine times in ten, but another choice of orbitals often changes a share by 10 to 60% of itself, and typically moves a centre by 0.1 eV, or by 0.3 for an early metal's d and 0.7 for a metal's p."}, "notes": ["Our DFT code projects the states on free atoms' orbitals, made orthogonal by Löwdin's method, and our own script averages over energy, so counts and shares are approximate.", "A shell's centre is the mean energy of the middle 80% of its filled states, over all its element's atoms, and its marks are the means around their 10% and 90% points. Its count includes its share of the bonds, so a formally empty shell has one too.", "Energies are from the Fermi level, and states are counted down to −12 eV, or −17 for La 5d and B 2p. A shell may have gaps between its marks, so its centre is a mean and needn't be a level. Weight in a distant band can pull a mark far out, and the centre too.", "Densities of states are of both spins, and are converged to about 5%, except beside narrow peaks and in dips. Those at the Fermi level are averaged over about 0.1 eV, so beside a steep edge they take in its tail.", "The rest of the states lies in shells that aren't named, such as most elements' outer s, or in no orbital, as between the atoms. Most metals' empty p shells aren't projected on, so their neighbours' counts and shares take in part of that weight.", "The empty d shell of Ca is projected on for the shares, and not for the counts.", "The d shells of Ca and La are wide enough to take in part of the neighbours' states, so their weight in the filled states and at the Fermi level can be too high.", "The f shell of La is empty in the free atom, so its count is mixed in from other states, and its weight in the filled states and at the Fermi level depends much on the projection."], "values": {"filled_shells": {"La 5d": {"electrons_per_atom": 2.6, "centre_eV": -2.63, "lower_mark_eV": -4.7, "upper_mark_eV": -0.8}, "La 4f": {"electrons_per_atom": 0.3, "centre_eV": -1.66, "lower_mark_eV": -3.1, "upper_mark_eV": -0.5}, "Ni 3d": {"electrons_per_atom": 8.9, "centre_eV": -1.97, "lower_mark_eV": -3.7, "upper_mark_eV": -0.6}, "B 2p": {"electrons_per_atom": 2.8, "centre_eV": -4.36, "lower_mark_eV": -6.4, "upper_mark_eV": -1.5}}, "states_at_the_fermi_level_per_eV_per_atom": 0.3, "mean_states_per_eV_per_atom_in_ranges_from_the_fermi_level": {"−1.5 to 0 eV": 1.6, "−0.3 to 0 eV": 0.39, "0 to 0.3 eV": 0.32, "0 to 1.5 eV": 0.42}, "shares_at_the_fermi_level_percent": {"Ni 3d": 65, "B 2p": 8, "La 5d": 5, "Ca 3d": 3, "La 4f": 1, "the rest": 18}, "states_at_the_fermi_level_per_eV_per_atom_of_its_element": {"Ca 3d": 0.092, "La 5d": 0.18, "La 4f": 0.036, "Ni 3d": 0.29, "B 2p": 0.15}}, "structure": {"cell": {"a": 5.019, "c": 6.85}, "sites": [["Ca", "1a", 0, 0, 0], ["La", "1b", 0, 0, 0.5], ["Ni", "2d", "1/3", "2/3", 0.5], ["Ni", "6i", 0.5, 0, 0.2025], ["B", "2c", "1/3", "2/3", 0]], "relaxed_in": "r²SCAN", "starting_structure": "a calculated one, made by putting other elements into a structure from the Materials Project or the Crystallography Open Database and relaxing it with the learned potential PET-OMat"}, "ground_state": {"method": "r²SCAN", "program": "our DFT code", "energy_above_hull_meV_per_atom": 0, "magnetic_order": "none"}, "notes_on_the_results": {"notes": ["Within 1.5 eV of the Fermi level the density of states, per eV and atom and averaged over about 0.1 eV, is highest (2.66) at −1.35 eV. Within 1.5 eV of the Fermi level it is lowest (0.28) at −0.05 eV."]}, "run_times": {"this_property": ["Our DFT code, r²SCAN single point with density of states, 2 runs (12 atoms, 320 k-points, 2,250-point k-mesh for the density of states): 17 to 18 s each on 16 vCPUs (AMD EPYC).", "Of these, the runs added for the analysis of the shells (methods run: r²SCAN) used 4.8 vCPU-minutes.", "Of these, the runs added for the analysis of the Fermi level (methods run: r²SCAN) used 4.5 vCPU-minutes.", "A calculation may also rest on runs that weren't added for it."]}}